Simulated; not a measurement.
{"formula": "Cs2AgRuCl6", "space_group": "Fm-3m", "property": "band gap and magnetic moments under pressure", "method": {"name": "r²SCAN+rVV10, from cells of slightly less and more volume with the shape and atoms relaxed, at 0 K", "program": "dft", "known_error": "In our tests of r²SCAN on nine mostly stiff crystals without moments, the gap's dE/d ln V was on average 1.0 eV from the measured one and its dE/dP 7 meV per GPa, though a soft crystal's error per GPa can be many times that, and those tests say nothing of a magnet's slopes."}, "notes": ["The remaining notes are on the crystal's structure and ground state.", "Without a U, the gap in r²SCAN+rVV10 of a compound with moments on an open d shell can be several times too narrow.", "r²SCAN+rVV10 can choose the wrong magnetic order, or give one to a crystal that really has none."], "caution": "Some of these results are doubtful; see the notes after them.", "values": {"gap_slope_with_pressure_meV_per_GPa": -20.9, "gap_slope_with_log_volume_eV": 0.8, "least_direct_gap_slope_with_log_volume_eV": 0.57, "log_moment_slope_with_log_volume": 0.24, "hydrostatic_bulk_modulus_GPa": 38.0}, "structure": {"cell": {"a": 10.142}, "sites": [["Cs", "8c", 0.25, 0.25, 0.25], ["Ag", "4a", 0, 0, 0], ["Ru", "4b", 0.5, 0.5, 0.5], ["Cl", "24e", 0.2644, 0, 0]], "relaxed_in": "r²SCAN+rVV10", "starting_structure": "a calculated one from the Alexandria database"}, "ground_state": {"method": "r²SCAN+rVV10", "program": "dft", "energy_above_hull_meV_per_atom": 3, "band_gap_eV": 0.61, "magnetic_order": "antiferromagnetic"}, "notes_on_the_results": {"notes": ["With 2% less and more volume (steps of 0.02 in ln V), and the shape and atoms relaxed, in the same magnetic order, the pressure changes by +0.81 and −0.71 GPa, which is a bulk modulus of 38.0 GPa.", "The r²SCAN+rVV10 gap changes by −16 meV when squeezed and by +15 meV when stretched, so dE/d ln V is 0.80 eV and dE/dP is −20.9 meV per GPa.", "The least direct gap changes by −12 meV when squeezed and by +11 meV when stretched, so its dE/d ln V is 0.57 eV and its dE/dP is −15.0 meV per GPa.", "The integral of the spin density's size, which is 0.12 μB per atom, changes by −0.49% when squeezed and by +0.48% when stretched, so d ln m/d ln V is 0.24.", "Its elastic constants didn't settle whether the structure is mechanically stable, and these results are for it with its symmetry kept.", "A slope of under 1 eV in the volume is within the method's error, so even its sign is unsure.", "The remaining notes are on the crystal's structure and ground state.", "The ground state leaves out spin–orbit coupling, which is strong on Ru, and can change or remove the moments, and with them the order and any gap."]}, "run_times": {"this_property": ["r²SCAN+rVV10 relaxation in a fixed cell, 5 runs (20 atoms, 108 k-points, spin-polarised): from 33 s (2 steps) to 48 s (3 steps) on 16 vCPUs (Intel Xeon), summing to 3.4 min.", "r²SCAN+rVV10 single point with band energies, 3 runs (20 atoms, 108 k-points, bands at 8 k-points, spin-polarised): 24 to 32 s each on 16 vCPUs (Intel Xeon), summing to 86 s.", "Together these used 78 vCPU-minutes."]}}